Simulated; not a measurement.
{"formula": "SrFeSi4O10", "space_group": "P4/ncc", "property": "effective masses", "method": {"name": "r²SCAN+U without spin–orbit coupling or phonons, as the bare bands' conductivity masses, averaged over each edge's carriers at 300 K", "program": "The DFT code and BoltzTraP2 26.3.1"}, "notes": ["A carrier's mass is the harmonic mean over directions.", "The distance to the next band is the least at one k-point, among the states within 0.1 eV of the edge.", "A density-of-states mass is that of one band with both spins which would hold as many carriers.", "The moments are held in their order, which a real crystal may have lost at 300 K. Another order, even of nearly the same energy, can halve or double a heavy mass.", "Values are capped at 50 mₑ. A heavier mass is only rough, and the interpolation's noise can make it far too light.", "These masses can depend strongly on the U, and with the same U two codes differed by a quarter in one of our tests. Real carriers in such a crystal may hop as small polarons, which are left out.", "The remaining notes are on the crystal's structure and ground state.", "In our tests on oxides, the gap in r²SCAN with a U missed measured ones by 0.5 eV on average, and was about as often too wide as too narrow.", "r²SCAN+U can choose the wrong magnetic order, or give one to a crystal that really has none."], "caution": "Some of these results are doubtful; see the notes after them.", "values": {"electron_mass_mₑ": 0.55, "electron_masses_by_direction_mₑ": {"in the ab plane": 0.52, "along c": 0.61}, "electron_density_of_states_mass_mₑ": 0.34, "effective_density_of_conduction_states_at_300_K_per_cm3": 4.9e+18, "conduction_bottom_at": "Γ", "distance_to_the_next_conduction_band_of_its_spin_eV": 0.34, "distance_to_the_conduction_bottom_of_the_other_spin_eV": 0.27, "hole_mass_mₑ": "over 50", "hole_masses_by_direction_mₑ": {"in the ab plane": "over 50", "along c": "over 50"}, "hole_density_of_states_mass_mₑ": 15, "effective_density_of_valence_states_at_300_K_per_cm3": 1.5e+21, "valence_top_at": "Γ", "distance_to_the_next_valence_band_of_its_spin_eV": 0.0, "distance_to_the_valence_top_of_the_other_spin_eV": 0.29}, "structure": {"origin_choice": 2, "cell": {"a": 7.473, "c": 15.618}, "sites": [["Sr", "4b", 0.75, 0.25, 0], ["Fe", "4c", 0.25, 0.25, 0.0856], ["Si", "16g", 0.0087, 0.0736, 0.3492], ["O", "8f", 0.5374, 0.4626, 0.25], ["O", "16g", 0.0018, 0.2109, 0.8683], ["O", "16g", 0.0103, 0.1317, 0.0858]], "relaxed_in": "r²SCAN+U (U = 2.5 eV on Fe)", "starting_structure": "a guess, made by putting other elements into a known structure and scaling its cell"}, "ground_state": {"method": "r²SCAN+U", "program": "dft", "energy_above_hull_meV_per_atom": 1, "magnetic_order": "ferromagnetic", "kind_of_order_is_decided_in_this_method": false}, "notes_on_the_results": {"notes": ["Holes, whose edge lies at Γ: 55 mₑ in the ab plane and 210 along c, with a harmonic mean of 73. Their density-of-states mass, that of one band with both spins which would hold as many carriers as all their valleys do, is 15.0 mₑ. Two bands of one spin meet at the edge, to within 5 meV. The other spin's edge lies about 0.29 eV lower.", "The interpolation failed our checks on a uniform k-mesh of 64 points, so these masses are from one of 192, with any finer points near the band edges.", "The remaining notes are on the crystal's structure and ground state.", "The magnetic order is undecided, since the lowest states are too close to rank with confidence.", "The gap depends on the order: in r²SCAN+U and on the same k-points, another state, with opposed spins and no net moment, has a gap that is 0.15 eV wider."], "on_the_method": {"known_error": "We have no test on magnets or on bands as narrow as its holes', whose masses depend strongly on the functional and the U, and whose real carriers often hop as small polarons."}}, "run_times": {"this_property": ["r²SCAN+U single point with band energies, 16 runs (64 atoms, 75 k-points, spin-polarised): from 31 s (bands at 15 k-points) to 9.4 min (bands at 160 k-points) on 16 vCPUs, summing to 58 min.", "BoltzTraP2, band interpolation and Boltzmann transport, 2 runs (64 atoms, 16 bands): 10 s (126 irreducible k-points) and 35 s (361 irreducible k-points) on 4 vCPUs (AMD EPYC).", "Together these used 15 vCPU-hours."]}}